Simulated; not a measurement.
{"formula": "HfTiI6", "space_group": "C2/m", "property": "refractive index and optical absorption", "method": {"name": "r²SCAN+U+rVV10 by independent particles, moved to HSE06's gap, without excitons, local fields, phonons or spin–orbit coupling", "program": "dft", "known_error": "We have no test on magnets, and in our tests on 54 other crystals with direct gaps over 1.2 eV, it missed the refractive index measured below the gap by 3% on average."}, "notes": ["In a magnet one shift for all transitions is crude, and those within an ion's own shell, which colour many such crystals, are missing. Local fields would lower the index and the absorption most for light polarised perpendicular to its chains. If p, d or f levels of I form a band edge, spin–orbit coupling mixes them, which can brighten a weak or forbidden transition, though not one that parity forbids, and can shrink the spread between polarisations.", "HSE06 can hold up moments and open a false gap in a compound that is really a metal, as many with one d electron or a mixed valence are.", "The onsets share the error of HSE06's gap. In our tests on 44 magnetic insulators of 3d metals, HSE06 missed the measured gap, mostly an edge of absorption, by 0.7 eV on average, and was usually too wide.", "The remaining notes are on the crystal's structure and ground state.", "In our tests on five chlorides and bromides, the gap in r²SCAN with a U was up to 1.5 eV too narrow.", "r²SCAN+U+rVV10 can choose the wrong magnetic order, or give one to a crystal that really has none.", "With a U, an order of the d orbitals can distort a crystal far more than it really does."], "structure": {"cell": {"a": 7.21, "b": 12.49, "c": 6.774, "beta": 90.23}, "sites": [["Hf", "2a", 0, 0, 0], ["Ti", "2c", 0, 0, 0.5], ["I", "4i", 0.3216, 0, 0.2439], ["I", "8j", 0.1589, 0.161, 0.7541]], "relaxed_in": "r²SCAN+U+rVV10 (U = 1.4 eV on Ti)", "starting_structure": "a calculated one from the Open Quantum Materials Database"}, "values": {"refractive_index_at_long_wavelengths": 2.35, "electronic_permittivity": 5.54, "refractive_index_at_589_nm": 2.27, "refractive_index_at_589_nm_by_polarisation": {"along c": 2.03, "along b": 2.39, "along a": 2.39}, "birefringence_at_long_wavelengths": 0.345, "birefringence_at_589_nm": 0.366, "abbe_number": null, "onset_of_direct_absorption_at_1_per_μm_eV": 1.84, "onset_above_band_gap_eV": 0.14, "onset_of_direct_absorption_at_10_per_μm_eV": 1.94, "direct_absorption_at_589_nm_per_μm": 16, "efficiency_of_an_ideal_solar_cell_0.5_μm_thick_by_direct_absorption_percent": 23.6}, "ground_state": {"method": "r²SCAN+U+rVV10", "program": "dft", "energy_above_hull_meV_per_atom": 0, "magnetic_order": "antiferromagnetic"}, "notes_on_the_results": {"notes": ["Every transition is moved up by 0.40 eV, which makes the least direct gap 1.74 eV, as in HSE06. The band gap in HSE06 is 1.70 eV, and without phonons nothing is absorbed between the two.", "The transition across r²SCAN+U+rVV10's least direct gap is weak: its Kane energy 2|p|²/m is 0.04 eV, as a mean over polarisations. The first transition at that point whose mean Kane energy is 1 eV or more lies 1.69 eV higher.", "Some polarisation reaches 1 per μm at 1.83 eV, and at 2.30 eV all of them do, a spread of 0.48 eV. The first polarisation lies at 13° from c and the last along a, 79° apart.", "Up to 9 eV, the mean ε₂, smoothed by 0.1 eV, has peaks of 4.3 at 2.0 eV, 5.2 at 3.8 eV, 4.4 at 5.9 eV and 5.7 at 8.3 eV.", "Light of 589 nm lies above the direct gap, so the index there is the real part of a complex one, which we haven't tested and which can change fast with the wavelength. The mean index doesn't rise from 656 nm to 486, where it is 3.04 and 2.32, so it has no Abbe number.", "The mean indices, the absorption, its onsets and the efficiency are from n and k averaged over the three principal polarisations, whose permittivities are the eigenvalues of the complex tensor. The electronic permittivity is the mean of those eigenvalues in the static limit, and so needn't be the mean index squared. At 589 nm the three polarisations have indices of 2.03, 2.39 and 2.39, and coefficients 4πk/λ of 47, 0.36 and 0.23 per μm. The onsets that are given for single polarisations are for linear ones, which needn't be these. Where the polarisations differ much, a real film or powder can be far from their mean, depending on its grains' size and orientation. Strong transitions at lower photon energies push at least one polarisation's ε₁ near or below zero there. Local fields and those transitions' lifetimes would move and weaken that resonance, so the values at this wavelength are only rough.", "Sunlight (AM1.5G) offers 22.5 mA/cm² above the band gap of 1.70 eV, of which a film 500 nm thick on a mirror, with no reflection at its front, absorbs 18.4. With only the radiative loss of a perfect absorber with that gap, a film's efficiency would be 23.6%.", "The remaining notes are on the crystal's structure and ground state.", "The crystal's structure is within 0.1 Å of space group P-31m.", "The crystal's relaxation began in space group P-31m with 8 atoms in the primitive cell, and didn't keep that symmetry."]}, "run_times": {"this_property": ["HSE06 single point with band energies, 2 runs (16 atoms, 18 k-points, bands at 4 k-points, spin-polarised): 1.7 to 2.6 min each on 32 vCPUs (Intel Xeon).", "PBEsol+U single point, 2 runs (16 atoms, 4 k-points, spin-polarised): 15 s each on 4 vCPUs (Intel Xeon).", "PBEsol+U search for the lowest filling of the orbitals (16 atoms, 4 k-points, spin-polarised, light settings): 2.4 min on 4 vCPUs (Intel Xeon).", "r²SCAN+U+rVV10 single point with independent-particle optics (16 atoms, 60 k-points, 30-point k-mesh for the optics, 263 bands, k·p interpolation between the k-points, spin-polarised): 78 s on 16 vCPUs (AMD EPYC).", "r²SCAN+U+rVV10 single point with independent-particle optics (16 atoms, 60 k-points, 1 k-point for the optics, 48 empty bands, spin-polarised): 54 s on 16 vCPUs (AMD EPYC).", "Together these used 3.1 vCPU-hours."]}}